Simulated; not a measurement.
{"formula": "Zr3Al2N", "space_group": "P4_132", "property": "orbital make-up of the electronic states", "method": {"name": "r²SCAN, with Löwdin's projections of the states", "program": "our DFT code", "known_error": "In our tests on 61 crystals, our DFT code and VASP agreed within 0.05 eV on a centre and 1 point on a share nine times in ten, but another choice of orbitals often changes a share by 10 to 60% of itself, and typically moves a centre by 0.1 eV, or by 0.3 for an early metal's d and 0.7 for a metal's p."}, "notes": ["Our DFT code projects the states on free atoms' orbitals, made orthogonal by Löwdin's method, and our own script averages over energy, so counts and shares are approximate.", "A shell's centre is the mean energy of the middle 80% of its filled states, over all its element's atoms, and its marks are the means around their 10% and 90% points. Its count includes its share of the bonds, so a formally empty shell has one too.", "What a shell has below the lowest energy that is counted, as in the 2s bands of N, O and F, is left out, so its count can be short.", "Energies are from the Fermi level, and states are counted down to −12 eV. A shell may have gaps between its marks, so its centre is a mean and needn't be a level. Weight in a distant band can pull a mark far out, and the centre too.", "Densities of states are of both spins, and are converged to about 5%, except beside narrow peaks and in dips. Those at the Fermi level are averaged over about 0.1 eV, so beside a steep edge they take in its tail.", "The rest of the states lies in shells that aren't named, such as most elements' outer s, or in no orbital, as between the atoms. Most metals' empty p shells aren't projected on, so their neighbours' counts and shares take in part of that weight."], "caution": "The crystal's structure or ground state is in some doubt; see the notes after the results.", "structure": {"cell": {"a": 7.384}, "sites": [["Zr", "12d", 0.125, 0.2076, 0.4576], ["Al", "8c", 0.0732, 0.0732, 0.0732], ["N", "4a", 0.375, 0.375, 0.375]], "relaxed_in": "r²SCAN", "starting_structure": "a calculated one from the Alexandria database"}, "values": {"filled_shells": {"Zr 4d": {"electrons_per_atom": 2.9, "centre_eV": -1.94, "lower_mark_eV": -5.2, "upper_mark_eV": -0.3}, "Al 3p": {"electrons_per_atom": 2.3, "centre_eV": -2.64, "lower_mark_eV": -5.9, "upper_mark_eV": -0.7}, "N 2p": {"electrons_per_atom": 4.1, "centre_eV": -4.2, "lower_mark_eV": -5.4, "upper_mark_eV": -2.7}}, "states_at_the_fermi_level_per_eV_per_atom": 0.45, "mean_states_per_eV_per_atom_in_ranges_from_the_fermi_level": {"−1.5 to 0 eV": 0.64, "−0.3 to 0 eV": 0.71, "0 to 0.3 eV": 0.45, "0 to 1.5 eV": 0.38}, "shares_at_the_fermi_level_percent": {"Zr 4d": 80, "Al 3p": 10, "N 2p": 3, "the rest": 7}, "states_at_the_fermi_level_per_eV_per_atom_of_its_element": {"Zr 4d": 0.72, "Al 3p": 0.14, "N 2p": 0.082}}, "ground_state": {"method": "r²SCAN", "program": "our DFT code", "energy_above_hull_meV_per_atom": 55, "magnetic_order": "ferromagnetic", "kind_of_order_is_decided_in_this_method": false}, "notes_on_the_results": {"notes": ["Within 1.5 eV of the Fermi level the density of states, per eV and atom and averaged over about 0.1 eV, is highest (0.98) at −0.30 eV. It stays above half of that from −1.03 to −0.08 eV. Within 1.5 eV of the Fermi level it is lowest (0.21) at +0.80 eV.", "The remaining notes are on the crystal's structure and ground state.", "The magnetic order is undecided, since a rougher run with opposed spins, which are slight within the atomic spheres, ended near or below parallel spins and wasn't followed up. DFT often gives a metal weak moments that the real one lacks, so this one's may not be real."]}, "run_times": {"this_property": ["Our DFT code, r²SCAN single point with density of states (24 atoms, 5×5×5 k-mesh, 9×9×9 k-mesh for the density of states, spin-polarised): 68 s on 16 vCPUs (AMD EPYC)."]}}